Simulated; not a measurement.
{"formula": "La2Rh3Si5", "space_group": "Ibam", "property": "phonon-limited electrical resistivity", "method": {"name": "Harmonic phonons and their coupling to the electrons by linear response in r²SCAN, without spin–orbit coupling, and then the Boltzmann equation, whose result our own script scales to the converged plasma energy", "program": "dft", "known_error": "In our tests it gave 0.35 to 1.6 times the measured resistivities of 37 compounds, and typically 0.85 times."}, "notes": ["The mesh of phonons stands for a supercell 12 Å wide. The electrons' smearing of 0.4 eV, with which the phonons were calculated, can hide a weak charge-density wave. For the sums over the Fermi surface, the phonons and their coupling were interpolated onto a much denser mesh.", "The resistivity that is given without an axis is the inverse of the conductivity's mean over directions, the mean free path is a mean too, and the plasma energy a root mean square.", "In our tests on 20 superconductors, λ in r²SCAN was typically 1.5 times the value inferred from experiment."], "caution": "Some of these results are doubtful; see the notes after them.", "values": {"resistivity_300K_microohm_cm": 110, "resistivity_by_axis_300K_microohm_cm": {"a": 160, "b": 120, "c": 86}, "resistivity_rise_300K_percent_per_K": 0.37, "resistivity_77K_microohm_cm": 18, "resistivity_of_8nm_wire_along_best_of_three_axes_300K_microohm_cm": 100, "current_weighted_mean_free_path_300K_nm": 2.4, "drude_lifetime_300K_fs": 6.4, "electronic_thermal_conductivity_by_wiedemann_franz_300K_W_per_m_K": 6.4, "plasma_energy_eV": 2.6, "plasma_energy_by_axis_eV": {"a": 2.1, "b": 2.5, "c": 3.0}, "root_mean_square_fermi_speed_1e6_m_per_s": 0.31, "states_of_both_spins_at_fermi_level_per_eV_per_atom": 0.45, "electron_phonon_coupling_lambda": 0.65, "transport_electron_phonon_coupling": 0.7, "phonon_energy_below_which_half_of_the_transport_coupling_lies_meV": 15, "phonon_energy_below_which_half_of_the_resistivity_at_77K_lies_meV": 11}, "structure": {"cell": {"a": 10.027, "b": 11.903, "c": 5.866}, "sites": [["La", "8j", 0.2327, 0.3697, 0], ["Rh", "4a", 0, 0, 0.25], ["Rh", "8j", 0.1101, 0.6384, 0], ["Si", "4b", 0.5, 0, 0.25], ["Si", "8g", 0, 0.2261, 0.25], ["Si", "8j", 0.1492, 0.1075, 0]], "relaxed_in": "r²SCAN", "starting_structure": "a calculated one from the Materials Project"}, "ground_state": {"method": "r²SCAN", "program": "dft", "energy_above_hull_meV_per_atom": 0, "magnetic_order": "none"}, "notes_on_the_results": {"notes": ["The density of states is averaged over much less than 0.1 eV, and a mean over that range differs from it.", "In μΩ cm, the resistivity is 1207 times the transport coupling, λ_tr, over the square of the plasma energy in eV, times 0.95 for how fully 300 K excites the phonons, and times 0.96 for the rest: the current favours the states that scatter least, and the bands change within kT of the Fermi level. The rise with temperature and the value at 77 K are by Ziman's formula, which at 77 K lay 10 to 80% above the full Boltzmann equation in our tests.", "The mean free path is so short that a real crystal's resistivity would begin to saturate, below the value given. The wire is a square one along c, the best of three directions at right angles, whose walls scatter every electron diffusely. Wires in other directions may differ: in our two tests on cubic metals, they gave up to 7% more in NiAl, and about twice as much in ReO₃.", "The mean free path isn't scaled to the converged plasma energy, and its convergence with the mesh for the Fermi surface wasn't checked. With an eighth of the points on the mesh for the Fermi surface, the resistivity comes out within 1%, and the wire's differs by under 1%. The full mesh's density of states is within 3% of the converged one. The phonons' own mesh wasn't refined. At q = (0, 0.5, 0.5) and q = (0.5, 0.5, 0) in the reciprocal axes of the cell that is given, where a distortion would double the primitive cell, the phonons are merely interpolated, so an instability there could be missed."]}, "run_times": {"this_property": ["r²SCAN single point (20 atoms, 32 k-points): 13 s on 4 vCPUs (AMD EPYC).", "r²SCAN single point (20 atoms, 288 k-points): 16 s on 16 vCPUs (AMD EPYC).", "r²SCAN relaxation (20 atoms, 144 k-points, 2 steps): 12 s on 16 vCPUs (AMD EPYC).", "r²SCAN DFPT electron–phonon coupling with its ground state, Boltzmann resistivity and Eliashberg equations (20 atoms, 108 k-points, 4-point q-mesh, 2,048-point fine k- and q-mesh): 82 min on 60 vCPUs (Intel Xeon).", "Together these used 82 vCPU-hours."]}}